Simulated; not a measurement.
{"formula": "Ba2Fe2As4O11", "space_group": "I4/mcm", "property": "magnetic ground state among collinear orders", "method": {"name": "r²SCAN+U (U = 2.5 eV on Fe)", "program": "dft", "known_error": "On oxides and halides with a U in our tests, it told rightly whether a magnet has a net moment or is an antiferromagnet in 158 of 184, missed measured ordered moments by 0.3 μB on average, and gave an order to 10 of 11 that really have none. Its competing phases and elements may have used any of our builds. Put on one zero, their energies agreed within 0.13 meV per atom in nine of ten, but about one magnetic run in fifty ended in another state."}, "notes": ["The moments are spins alone, and a site's is that within a sphere whose radius is about 0.4 of its atom's shortest bond.", "A label such as O3 counts that element's sites, in the structure's order.", "In our tests on oxides, the gap in r²SCAN with a U missed measured ones by 0.5 eV on average, and was about as often too wide as too narrow."], "caution": "Some of these results are doubtful; see the notes after them.", "structure": {"cell": {"a": 8.694, "c": 16.225}, "sites": [["Ba", "8h", 0.1726, 0.6726, 0], ["Fe", "8f", 0, 0, 0.1396], ["As", "16l", 0.1363, 0.6363, 0.3353], ["O", "4a", 0, 0, 0.25], ["O", "8g", 0, 0.5, 0.1168], ["O", "32m", 0.0763, 0.2089, 0.103]], "relaxed_in": "r²SCAN+U (U = 2.5 eV on Fe)", "starting_structure": "a calculated one from the Open Quantum Materials Database"}, "values": {"magnetic_order": "antiferromagnetic", "kind_of_order_is_decided_in_this_method": true, "net_moment_μB_per_formula_unit": 0.0, "site_moments_μB": {"Fe": [3.72, -3.72], "O3": [0.07, -0.07]}, "list_of_orders": [{"order": "the ground state's order (spins opposed in all of the Fe–Fe pairs at 3.64 Å, all at 4.53 Å and all at 6.14 Å)", "energy_meV_per_magnetic_atom": -169}, {"order": "spins opposed in all of the Fe–Fe pairs at 3.64 Å, none at 4.53 Å and all at 6.14 Å", "energy_meV_per_magnetic_atom": -168}, {"order": "spins opposed in all of the Fe–Fe pairs at 3.64 Å, all at 4.53 Å and half at 6.14 Å", "energy_meV_per_magnetic_atom": -164}, {"order": "spins opposed in all of the Fe–Fe pairs at 3.64 Å, none at 4.53 Å and half at 6.14 Å", "energy_meV_per_magnetic_atom": -163}, {"order": "parallel spins", "energy_meV_per_magnetic_atom": 0}]}, "ground_state": {"method": "r²SCAN+U", "program": "dft", "energy_above_hull_meV_per_atom": 0}, "notes_on_the_results": {"notes": ["By their coarse meshes of k-points, the list's energies can be several meV off.", "Spins are opposed in all of the Fe–Fe pairs at 3.58 Å and in all at 4.53 Å. The spins form alternating (102) layers, 3.0 Å apart. The pairs that O bridges at over 140° are Fe–O–Fe at 3.58 Å (180°), all opposed.", "This is the lowest state found from 14 collinear starts. The list's distances and energies, per Fe, are from rougher runs with fewer k-points, on the structure relaxed from parallel spins. With the two compared states relaxed and with the full k-points, this state lies 178 meV per Fe below parallel spins. The list leaves out further states, from −159 up."]}}